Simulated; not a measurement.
{"material": "amorphous Si₀.₈Hf₀.₂O₂ on Si", "family": "amorphous insulators on silicon, germanium and other cubic channels", "design": {"channel": "Si", "host": "Si", "guest": "Hf", "share": 0.2, "nitrogen": 0}, "what": "one periodic stack of amorphous Si₀.₈Hf₀.₂O₂ and Si(001), with two interfaces", "formula": "Hf8O96Si120", "method": "A stack is periodic, with two abrupt interfaces on Si(001), and has no native oxide, interlayer, hydrogen or fixed charge. The insulator has just enough extra anions to take the electrons of the faces' cut bonds. The insulator was melted and quenched between the faces by the learned potential PET-MAD, with every mass set to 25 u, under restraints that keep the channel whole, its back bonds free of anions, the anions apart and the film unpolarised. Then r²SCAN relaxed it for up to about eight steps at one k-point, with the channel's inner planes held, and lined up the two sides by the potentials at their atoms. The insulator's edges are medians over 6 cells of the glass alone, which PET-MAD quenched and r²SCAN relaxed. They are from PBE0 with 1/ε∞ of exact exchange, in one snapshot of PET-MAD's zero-point and 300 K vibrations. The channel's edges are HSE06's at r²SCAN's lattice, with the valence edge raised as spin–orbit coupling raises r²SCAN's. The code is our DFT code, but for the channel's lattice and spin–orbit shift and the glass's ε∞, which are VASP's.", "check_against_measurements": {"summary": "This method failed its check, against internal photoemission from one group on 12 channels and photoemission from seven groups on silicon. Between channels, a change in the insulator's conduction edge over the channel's valence edge was 0.68 eV off (root mean square), where 0.5 was allowed and predicting no change gives 0.70. A change of insulator was 0.69 eV off for electrons, against 0.64, and 0.87 for holes, against 0.92. Without silica, both were about twice as far off as predicting no change. Against internal photoemission, the conduction edges of insulators other than silica lay 0.5 eV too low on silicon, on average, and 0.5 eV too high on germanium. Barriers for holes were 0.7 eV too high on average, and Al₂O₃'s and HfO₂'s on silicon 0.9 to 2.3 eV too high. Nine of the alloy channels weren't compared, SiGe among them. The channel's gap, which the barrier for electrons subtracts, is unchecked, as are the density, the permittivity and the bonds.", "properties": {}}, "caveats": ["The potential feels no long-range field, and it sets where the ions near the interface end up, and so the interface's dipole. Melting eight pairs again in r²SCAN moved their mean barriers by up to 0.7 eV, and the standard errors leave that out.", "A stack has a gap if r²SCAN gives it over 0.3 eV at its one k-point. The others are averaged in, and the mean is unsound if they are the majority.", "By our own rule, a cell is partly crystallised if its cations' strongest Bragg peak is over half a perfect crystal's. Glassy ones have 0.15 to 0.4 of it, and some lie between.", "The hybrid's gaps of these glasses can miss those of real films by about 2 eV either way. Silica's is 9.9 eV against a measured 8.9 (Afanas'ev and Stesmans, 2000)."], "against_photoemission": "This very pair wasn't compared. In the check's Si₀.₆Hf₀.₄O₂ on Si, the insulator's conduction edge over the channel's valence edge is 0.28 eV above one group's measured value, and the barrier for holes is 1.22 eV above one group's measured value. In the check's SiO₂ on Si, the insulator's conduction edge over the channel's valence edge is 0.11 eV below the median of 3 series of measurements (whose values span 0.2 eV), and the barrier for holes is 1.13 eV above the median of 5 series of measurements (whose values span 0.5 eV). This design may miss by another amount.", "this_stack": {"electron_barrier_ev": 2.475, "hole_barrier_ev": 5.363, "r2scan_gap_at_one_k_point_ev": 0.664}, "mean_of_all_stacks": {"electron_barrier_ev": 2.682, "hole_barrier_ev": 5.157, "percent_with_a_gap": 100.0}, "partly_crystallised": false, "strongest_bragg_peak_of_the_cations": 0.175, "mean_atom_of_the_channel_faces": {"bonds_to_insulator_anions": 2.0, "bonds_to_insulator_cations": 0.0, "bonds_along_the_face": 0.0, "share_with_under_four_bonds": 0.062}, "largest_force_left_ev_angstrom": 0.23, "quench_ps": 13.8, "structure_from_learned_potential": {"lattice_angstrom": [[10.88, 0.0, 0.0], [0.0, 10.88, 0.0], [0.0, 0.0, 32.278]], "sites_fractional": [["Si", 0.969, 0.9812, 0.4194], ["Si", 0.2685, 0.2494, 0.4251], ["Si", 0.9756, 0.4752, 0.4061], ["Si", 0.2632, 0.768, 0.4139], ["Si", 0.4752, 0.9682, 0.4168], ["Si", 0.7707, 0.2819, 0.4285], ["Si", 0.4523, 0.482, 0.4219], ["Si", 0.7637, 0.7696, 0.4253], ["Si", 0.1319, 0.36, 0.3793], ["Si", 0.3726, 0.1193, 0.3784], ["Si", 0.1177, 0.8813, 0.3774], ["Si", 0.3676, 0.6219, 0.375], ["Si", 0.6191, 0.3804, 0.3863], ["Si", 0.8608, 0.1289, 0.3822], ["Si", 0.6253, 0.8664, 0.3786], ["Si", 0.8674, 0.6348, 0.3783], ["Si", 0.9938, 0.244, 0.3381], ["Si", 0.2467, 0.0007, 0.3358], ["Si", 0.0002, 0.7499, 0.3362], ["Si", 0.2438, 0.4946, 0.3357], ["Si", 0.5027, 0.2508, 0.3395], ["Si", 0.7453, 0.0004, 0.3377], ["Si", 0.5, 0.7456, 0.336], ["Si", 0.7437, 0.4974, 0.339], ["Si", 0.125, 0.125, 0.2949], ["Si", 0.375, 0.375, 0.2949], ["Si", 0.125, 0.625, 0.2949], ["Si", 0.375, 0.875, 0.2949], ["Si", 0.625, 0.125, 0.2949], ["Si", 0.875, 0.375, 0.2949], ["Si", 0.625, 0.625, 0.2949], ["Si", 0.875, 0.875, 0.2949], ["Si", 0.0, 0.0, 0.2528], ["Si", 0.25, 0.25, 0.2528], ["Si", 0.0, 0.5, 0.2528], ["Si", 0.25, 0.75, 0.2528], ["Si", 0.5, 0.0, 0.2528], ["Si", 0.75, 0.25, 0.2528], ["Si", 0.5, 0.5, 0.2528], ["Si", 0.75, 0.75, 0.2528], ["Si", 0.125, 0.375, 0.2107], ["Si", 0.375, 0.125, 0.2107], ["Si", 0.125, 0.875, 0.2107], ["Si", 0.375, 0.625, 0.2107], ["Si", 0.625, 0.375, 0.2107], ["Si", 0.875, 0.125, 0.2107], ["Si", 0.625, 0.875, 0.2107], ["Si", 0.875, 0.625, 0.2107], ["Si", 0.0, 0.25, 0.1685], ["Si", 0.25, 0.0, 0.1685], ["Si", 0.0, 0.75, 0.1685], ["Si", 0.25, 0.5, 0.1685], ["Si", 0.5, 0.25, 0.1685], ["Si", 0.75, 0.0, 0.1685], ["Si", 0.5, 0.75, 0.1685], ["Si", 0.75, 0.5, 0.1685], ["Si", 0.125, 0.125, 0.1264], ["Si", 0.375, 0.375, 0.1264], ["Si", 0.125, 0.625, 0.1264], ["Si", 0.375, 0.875, 0.1264], ["Si", 0.625, 0.125, 0.1264], ["Si", 0.875, 0.375, 0.1264], ["Si", 0.625, 0.625, 0.1264], ["Si", 0.875, 0.875, 0.1264], ["Si", 0.0019, 0.9987, 0.0863], ["Si", 0.2529, 0.2512, 0.0861], ["Si", 0.9955, 0.4999, 0.0855], ["Si", 0.2506, 0.7532, 0.0815], ["Si", 0.505, 0.9993, 0.0816], ["Si", 0.7439, 0.2576, 0.0821], ["Si", 0.4984, 0.4976, 0.0797], ["Si", 0.7498, 0.7528, 0.0841], ["Si", 0.1311, 0.3829, 0.0463], ["Si", 0.3771, 0.1331, 0.0436], ["Si", 0.1138, 0.8761, 0.0404], ["Si", 0.3814, 0.6342, 0.036], ["Si", 0.6148, 0.3665, 0.0326], ["Si", 0.8927, 0.1403, 0.0479], ["Si", 0.6492, 0.8855, 0.0374], ["Si", 0.8622, 0.6153, 0.0432], ["Si", 0.0327, 0.2419, 0.0036], ["Si", 0.2245, 0.0305, 0.0047], ["Si", 0.998, 0.7234, 0.0022], ["Si", 0.2148, 0.5301, 0.0021], ["Si", 0.4993, 0.228, 0.9801], ["Si", 0.8047, 0.0197, 0.9988], ["Si", 0.5386, 0.7437, 0.996], ["Si", 0.7268, 0.5222, 0.9935], ["O", 0.3366, 0.337, 0.7657], ["Si", 0.0834, 0.377, 0.6152], ["O", 0.3789, 0.7873, 0.6523], ["O", 0.3715, 0.8644, 0.4292], ["O", 0.2027, 0.8926, 0.6101], ["O", 0.8211, 0.0764, 0.5192], ["Hf", 0.7593, 0.5508, 0.6755], ["Si", 0.3217, 0.389, 0.5756], ["O", 0.6323, 0.47, 0.8027], ["O", 0.1189, 0.2485, 0.8116], ["O", 0.1631, 0.35, 0.6571], ["O", 0.8272, 0.9881, 0.5971], ["O", 0.8429, 0.6222, 0.5408], ["O", 0.4489, 0.5522, 0.4654], ["Si", 0.7765, 0.1522, 0.7927], ["O", 0.9257, 0.7454, 0.957], ["Si", 0.3814, 0.1273, 0.5648], ["O", 0.0683, 0.7847, 0.8366], ["O", 0.9759, 0.3081, 0.9627], ["O", 0.2495, 0.922, 0.86], ["O", 0.7703, 0.2827, 0.5622], ["Hf", 0.281, 0.5313, 0.7599], ["Si", 0.8091, 0.2959, 0.6115], ["O", 0.2033, 0.8931, 0.4994], ["O", 0.1294, 0.1367, 0.9871], ["O", 0.5811, 0.3282, 0.7398], ["O", 0.1442, 0.7069, 0.6578], ["O", 0.2251, 0.2959, 0.897], ["O", 0.627, 0.7086, 0.7978], ["O", 0.346, 0.4751, 0.5366], ["O", 0.383, 0.0577, 0.6096], ["O", 0.8051, 0.2739, 0.9069], ["O", 0.7126, 0.9021, 0.8345], ["O", 0.3755, 0.478, 0.9021], ["Si", 0.7829, 0.9976, 0.8643], ["O", 0.1745, 0.9821, 0.7806], ["Hf", 0.2388, 0.1486, 0.7807], ["O", 0.7622, 0.4803, 0.7315], ["O", 0.449, 0.5833, 0.7633], ["O", 0.5547, 0.9323, 0.7732], ["Si", 0.4224, 0.5828, 0.514], ["O", 0.8834, 0.3843, 0.4302], ["Si", 0.2001, 0.7462, 0.5009], ["O", 0.6866, 0.0737, 0.8923], ["O", 0.2265, 0.1121, 0.5634], ["O", 0.0243, 0.0453, 0.4597], ["O", 0.3311, 0.7005, 0.5184], ["O", 0.366, 0.3616, 0.4295], ["Si", 0.5454, 0.0163, 0.5074], ["O", 0.8711, 0.8734, 0.4318], ["O", 0.8763, 0.8444, 0.5339], ["O", 0.6164, 0.9732, 0.6398], ["O", 0.1569, 0.1076, 0.6436], ["O", 0.5054, 0.0739, 0.9741], ["Si", 0.2999, 0.4038, 0.6663], ["O", 0.2896, 0.9659, 0.9639], ["O", 0.3547, 0.446, 0.6212], ["Si", 0.432, 0.967, 0.95], ["Si", 0.5423, 0.5875, 0.8021], ["Si", 0.1447, 0.0624, 0.6915], ["O", 0.2122, 0.4627, 0.9568], ["O", 0.4764, 0.85, 0.8422], ["Hf", 0.1172, 0.3675, 0.8567], ["O", 0.2535, 0.6908, 0.8826], ["O", 0.1945, 0.699, 0.4525], ["Si", 0.7375, 0.1975, 0.5229], ["Si", 0.7026, 0.1835, 0.9262], ["O", 0.8045, 0.0737, 0.7517], ["Si", 0.753, 0.0279, 0.6386], ["Si", 0.5958, 0.8446, 0.8122], ["Si", 0.951, 0.7176, 0.5492], ["O", 0.3991, 0.3056, 0.6859], ["O", 0.4556, 0.6016, 0.8424], ["Hf", 0.5601, 0.8005, 0.6407], ["O", 0.2002, 0.9209, 0.6915], ["Si", 0.9503, 0.8728, 0.9323], ["O", 0.1767, 0.3518, 0.5764], ["Si", 0.6948, 0.3948, 0.7645], ["Si", 0.4412, 0.2857, 0.7332], ["Si", 0.8914, 0.377, 0.9288], ["Si", 0.1616, 0.8089, 0.8747], ["Si", 0.8877, 0.9851, 0.5518], ["O", 0.0049, 0.0679, 0.7064], ["O", 0.3735, 0.2924, 0.9627], ["O", 0.7418, 0.2624, 0.4773], ["O", 0.6351, 0.677, 0.6769], ["O", 0.7422, 0.1232, 0.9695], ["O", 0.936, 0.8676, 0.746], ["O", 0.2823, 0.5097, 0.7006], ["O", 0.9597, 0.2969, 0.6121], ["O", 0.178, 0.6789, 0.7613], ["O", 0.2265, 0.1934, 0.4686], ["O", 0.8053, 0.4777, 0.9522], ["Hf", 0.6864, 0.7246, 0.5319], ["O", 0.41, 0.2704, 0.5665], ["O", 0.6408, 0.7497, 0.5917], ["O", 0.914, 0.6364, 0.6681], ["O", 0.7593, 0.1778, 0.638], ["O", 0.0903, 0.857, 0.9153], ["O", 0.0273, 0.0267, 0.5501], ["O", 0.212, 0.1587, 0.7215], ["O", 0.8149, 0.9627, 0.6791], ["O", 0.8493, 0.0954, 0.8324], ["O", 0.9844, 0.7414, 0.5974], ["O", 0.5368, 0.0318, 0.4573], ["Si", 0.5147, 0.07, 0.7849], ["O", 0.7109, 0.7126, 0.4663], ["O", 0.2346, 0.4991, 0.8333], ["Si", 0.8883, 0.9883, 0.7214], ["O", 0.9184, 0.9718, 0.9683], ["Si", 0.2312, 0.0366, 0.6083], ["O", 0.794, 0.2972, 0.7836], ["O", 0.4058, 0.0401, 0.5251], ["O", 0.9768, 0.4242, 0.8903], ["O", 0.5548, 0.602, 0.5326], ["O", 0.1143, 0.6359, 0.9916], ["Si", 0.3304, 0.572, 0.8666], ["Hf", 0.087, 0.8263, 0.7775], ["Hf", 0.1462, 0.0585, 0.5046], ["O", 0.4001, 0.0688, 0.8202], ["O", 0.6005, 0.1425, 0.5278], ["O", 0.0778, 0.6954, 0.5235], ["O", 0.6301, 0.6326, 0.9787], ["O", 0.8724, 0.9135, 0.8918], ["O", 0.0519, 0.5214, 0.6137], ["O", 0.5835, 0.2632, 0.938], ["O", 0.4901, 0.8302, 0.9566], ["Si", 0.3024, 0.3774, 0.9305], ["O", 0.7562, 0.4195, 0.6328], ["O", 0.4375, 0.0081, 0.9015], ["Si", 0.2365, 0.8216, 0.654], ["Si", 0.3899, 0.9602, 0.858], ["Si", 0.0232, 0.6523, 0.6352], ["O", 0.6283, 0.1445, 0.8029], ["O", 0.6078, 0.8921, 0.5202], ["O", 0.4404, 0.1375, 0.7477]]}, "structure_after_r2scan": {"lattice_angstrom": [[10.88, 0.0, 0.0], [0.0, 10.88, 0.0], [0.0, 0.0, 32.278]], "sites_fractional": [["Si", 0.9682, 0.9739, 0.421], ["Si", 0.2736, 0.2479, 0.4234], ["Si", 0.978, 0.4739, 0.403], ["Si", 0.2614, 0.762, 0.4149], ["Si", 0.4684, 0.968, 0.4225], ["Si", 0.7803, 0.2825, 0.4281], ["Si", 0.4557, 0.4768, 0.4228], ["Si", 0.7646, 0.7637, 0.4241], ["Si", 0.1372, 0.3596, 0.3788], ["Si", 0.3775, 0.116, 0.3791], ["Si", 0.1184, 0.879, 0.3786], ["Si", 0.3701, 0.618, 0.3763], ["Si", 0.622, 0.3782, 0.3873], ["Si", 0.8662, 0.1265, 0.3832], ["Si", 0.6224, 0.8709, 0.3826], ["Si", 0.8694, 0.6348, 0.3766], ["Si", 0.9947, 0.2439, 0.338], ["Si", 0.2473, 0.0002, 0.3365], ["Si", 0.0017, 0.7515, 0.3356], ["Si", 0.2464, 0.4957, 0.3354], ["Si", 0.5038, 0.2501, 0.3396], ["Si", 0.7446, 0.9998, 0.3388], ["Si", 0.5008, 0.7481, 0.3375], ["Si", 0.7436, 0.4955, 0.3385], ["Si", 0.125, 0.125, 0.2949], ["Si", 0.375, 0.375, 0.2949], ["Si", 0.125, 0.625, 0.2949], ["Si", 0.375, 0.875, 0.2949], ["Si", 0.625, 0.125, 0.2949], ["Si", 0.875, 0.375, 0.2949], ["Si", 0.625, 0.625, 0.2949], ["Si", 0.875, 0.875, 0.2949], ["Si", 0.0, 0.0, 0.2528], ["Si", 0.25, 0.25, 0.2528], ["Si", 0.0, 0.5, 0.2528], ["Si", 0.25, 0.75, 0.2528], ["Si", 0.5, 0.0, 0.2528], ["Si", 0.75, 0.25, 0.2528], ["Si", 0.5, 0.5, 0.2528], ["Si", 0.75, 0.75, 0.2528], ["Si", 0.125, 0.375, 0.2107], ["Si", 0.375, 0.125, 0.2107], ["Si", 0.125, 0.875, 0.2107], ["Si", 0.375, 0.625, 0.2107], ["Si", 0.625, 0.375, 0.2107], ["Si", 0.875, 0.125, 0.2107], ["Si", 0.625, 0.875, 0.2107], ["Si", 0.875, 0.625, 0.2107], ["Si", 0.0, 0.25, 0.1685], ["Si", 0.25, 0.0, 0.1685], ["Si", 0.0, 0.75, 0.1685], ["Si", 0.25, 0.5, 0.1685], ["Si", 0.5, 0.25, 0.1685], ["Si", 0.75, 0.0, 0.1685], ["Si", 0.5, 0.75, 0.1685], ["Si", 0.75, 0.5, 0.1685], ["Si", 0.125, 0.125, 0.1264], ["Si", 0.375, 0.375, 0.1264], ["Si", 0.125, 0.625, 0.1264], ["Si", 0.375, 0.875, 0.1264], ["Si", 0.625, 0.125, 0.1264], ["Si", 0.875, 0.375, 0.1264], ["Si", 0.625, 0.625, 0.1264], ["Si", 0.875, 0.875, 0.1264], ["Si", 0.003, 0.9976, 0.0868], ["Si", 0.2539, 0.2492, 0.0863], ["Si", 0.998, 0.4975, 0.0856], ["Si", 0.2516, 0.7515, 0.0821], ["Si", 0.5054, 0.999, 0.0818], ["Si", 0.744, 0.2575, 0.0824], ["Si", 0.501, 0.4958, 0.08], ["Si", 0.7505, 0.7516, 0.0845], ["Si", 0.1335, 0.3802, 0.0459], ["Si", 0.3776, 0.1316, 0.043], ["Si", 0.1143, 0.8733, 0.0413], ["Si", 0.3839, 0.6331, 0.0371], ["Si", 0.6166, 0.3653, 0.0322], ["Si", 0.893, 0.1396, 0.0489], ["Si", 0.6503, 0.8845, 0.0376], ["Si", 0.8635, 0.6131, 0.0445], ["Si", 0.0334, 0.2384, 0.0044], ["Si", 0.2249, 0.0262, 0.0062], ["Si", 0.0009, 0.7192, 0.0044], ["Si", 0.2206, 0.5283, 0.0027], ["Si", 0.4912, 0.2189, 0.9835], ["Si", 0.8083, 0.015, 0.0005], ["Si", 0.5405, 0.741, 0.9971], ["Si", 0.7302, 0.5199, 0.9951], ["O", 0.3459, 0.3294, 0.7661], ["Si", 0.0966, 0.3698, 0.6133], ["O", 0.3879, 0.7957, 0.6476], ["O", 0.3674, 0.8586, 0.4308], ["O", 0.1927, 0.8823, 0.6048], ["O", 0.8572, 0.0951, 0.5284], ["Hf", 0.7728, 0.5541, 0.6768], ["Si", 0.3406, 0.3756, 0.5779], ["O", 0.6309, 0.4627, 0.8024], ["O", 0.1237, 0.2302, 0.8099], ["O", 0.1723, 0.3305, 0.655], ["O", 0.8409, 0.9853, 0.6025], ["O", 0.8553, 0.6295, 0.5405], ["O", 0.4602, 0.5491, 0.4664], ["Si", 0.7768, 0.1475, 0.7955], ["O", 0.9284, 0.7408, 0.9592], ["Si", 0.386, 0.1095, 0.5785], ["O", 0.0655, 0.78, 0.8349], ["O", 0.9756, 0.3023, 0.9631], ["O", 0.2499, 0.9092, 0.8592], ["O", 0.7701, 0.2949, 0.5629], ["Hf", 0.2943, 0.524, 0.7603], ["Si", 0.8175, 0.3021, 0.6109], ["O", 0.2232, 0.893, 0.5032], ["O", 0.1302, 0.1328, 0.9885], ["O", 0.5896, 0.3142, 0.7403], ["O", 0.1626, 0.7026, 0.6568], ["O", 0.216, 0.2934, 0.8975], ["O", 0.6259, 0.7008, 0.7995], ["O", 0.3767, 0.4558, 0.5385], ["O", 0.33, 0.0613, 0.6215], ["O", 0.7994, 0.2682, 0.9089], ["O", 0.7154, 0.8942, 0.8366], ["O", 0.3757, 0.4662, 0.8972], ["Si", 0.7806, 0.9926, 0.867], ["O", 0.1861, 0.9687, 0.7779], ["Hf", 0.2409, 0.1378, 0.7755], ["O", 0.7637, 0.4779, 0.7324], ["O", 0.4659, 0.5729, 0.7546], ["O", 0.5576, 0.9243, 0.7748], ["Si", 0.4361, 0.5736, 0.5152], ["O", 0.89, 0.3882, 0.4303], ["Si", 0.2129, 0.7443, 0.5036], ["O", 0.681, 0.0673, 0.8941], ["O", 0.2454, 0.1066, 0.5571], ["O", 0.0193, 0.0275, 0.4645], ["O", 0.338, 0.6852, 0.5212], ["O", 0.3678, 0.3593, 0.4342], ["Si", 0.5585, 0.0122, 0.5136], ["O", 0.8708, 0.8667, 0.434], ["O", 0.9007, 0.8545, 0.5377], ["O", 0.6214, 0.984, 0.6403], ["O", 0.1053, 0.0909, 0.6387], ["O", 0.5081, 0.0641, 0.9742], ["Si", 0.3044, 0.3918, 0.6667], ["O", 0.2893, 0.9595, 0.9658], ["O", 0.3617, 0.4421, 0.623], ["Si", 0.431, 0.9599, 0.9508], ["Si", 0.5417, 0.5799, 0.7975], ["Si", 0.1398, 0.0587, 0.6867], ["O", 0.2257, 0.4682, 0.9563], ["O", 0.4797, 0.8416, 0.8445], ["Hf", 0.1088, 0.3503, 0.855], ["O", 0.2462, 0.6772, 0.8804], ["O", 0.1962, 0.6991, 0.4556], ["Si", 0.7551, 0.2025, 0.5237], ["Si", 0.6973, 0.1772, 0.9284], ["O", 0.8094, 0.0655, 0.756], ["Si", 0.7597, 0.0352, 0.6411], ["Si", 0.5981, 0.8375, 0.8142], ["Si", 0.9633, 0.7216, 0.5523], ["O", 0.4085, 0.2995, 0.6863], ["O", 0.4317, 0.5892, 0.8317], ["Hf", 0.5692, 0.8086, 0.6374], ["O", 0.2013, 0.9208, 0.6863], ["Si", 0.9529, 0.8678, 0.9343], ["O", 0.1929, 0.3447, 0.5754], ["Si", 0.6982, 0.3883, 0.7648], ["Si", 0.4489, 0.2762, 0.7334], ["Si", 0.889, 0.3706, 0.9295], ["Si", 0.1585, 0.799, 0.8735], ["Si", 0.9083, 0.9899, 0.5589], ["O", 0.0124, 0.0633, 0.7128], ["O", 0.3697, 0.2828, 0.9608], ["O", 0.7663, 0.2604, 0.4777], ["O", 0.655, 0.6858, 0.6721], ["O", 0.7452, 0.1143, 0.9702], ["O", 0.9381, 0.8585, 0.7466], ["O", 0.2749, 0.4921, 0.7022], ["O", 0.9678, 0.2988, 0.6086], ["O", 0.1919, 0.6714, 0.7632], ["O", 0.2285, 0.1819, 0.4659], ["O", 0.8079, 0.4748, 0.9534], ["Hf", 0.6983, 0.7245, 0.5285], ["O", 0.4257, 0.2519, 0.5769], ["O", 0.6452, 0.7696, 0.5871], ["O", 0.9375, 0.6215, 0.6731], ["O", 0.7703, 0.1845, 0.6385], ["O", 0.0895, 0.8478, 0.9146], ["O", 0.0543, 0.025, 0.5621], ["O", 0.2186, 0.1515, 0.7158], ["O", 0.8157, 0.9699, 0.6824], ["O", 0.8475, 0.0931, 0.836], ["O", 0.9832, 0.7316, 0.6019], ["O", 0.4942, 0.0286, 0.4681], ["Si", 0.5156, 0.0618, 0.786], ["O", 0.7172, 0.6978, 0.4648], ["O", 0.2207, 0.4834, 0.8317], ["Si", 0.8929, 0.9844, 0.7244], ["O", 0.9248, 0.9662, 0.971], ["Si", 0.1805, 0.031, 0.5995], ["O", 0.7965, 0.2924, 0.7856], ["O", 0.459, 0.0088, 0.5516], ["O", 0.9731, 0.4129, 0.8899], ["O", 0.5667, 0.604, 0.5338], ["O", 0.1165, 0.6314, 0.9933], ["Si", 0.3193, 0.5579, 0.8629], ["Hf", 0.0932, 0.8169, 0.776], ["Hf", 0.1543, 0.0546, 0.5023], ["O", 0.4005, 0.0593, 0.8205], ["O", 0.622, 0.1424, 0.5247], ["O", 0.0935, 0.7, 0.5293], ["O", 0.6329, 0.6302, 0.9804], ["O", 0.8707, 0.9112, 0.8951], ["O", 0.0716, 0.5154, 0.6148], ["O", 0.5811, 0.2568, 0.9417], ["O", 0.4884, 0.8222, 0.957], ["Si", 0.303, 0.3724, 0.9292], ["O", 0.7704, 0.4249, 0.6343], ["O", 0.431, 0.0013, 0.9022], ["Si", 0.2438, 0.8258, 0.6486], ["Si", 0.3892, 0.9516, 0.8584], ["Si", 0.0395, 0.6437, 0.6374], ["O", 0.6281, 0.1377, 0.8044], ["O", 0.6469, 0.8976, 0.5133], ["O", 0.4435, 0.1279, 0.7479]]}, "definitions": "The barrier for holes is the channel's valence edge less the insulator's, and that for electrons is the insulator's conduction edge less the channel's. By our own rule, the glass's valence edge passes over one filled level for every 20 anions, which in oxides usually puts it 0.2 to 0.7 eV under the highest, and with nitrogen can put it further. Its conduction edge passes over up to as many empty levels that are spread over fewer than ten atoms.", "run_times": ["r²SCAN and HSE06 on the channel's crystal in our DFT code (8 atoms): 26 s on 16 vCPUs (Intel Xeon).", "melt, quench and vibrations of the glass with PET-MAD, 6 runs (105 atoms): 878 to 936 s each on 4 vCPUs (Intel Xeon).", "r²SCAN relaxation of the glass in our DFT code, 6 runs (105 atoms): 92 to 231 s each on 16 vCPUs (AMD EPYC, Intel Xeon).", "levels of the glass in our DFT code, once with HSE06 and twice with dielectric-dependent PBE0, 6 runs (105 atoms): 227 to 608 s each on 16 vCPUs (AMD EPYC, Intel Xeon).", "melt and quench of the insulator on the channel with PET-MAD, 10 runs (224 atoms): 897 to 1,647 s each on 16 vCPUs (AMD EPYC).", "r²SCAN relaxation of the stack in our DFT code, 10 runs (224 atoms): 97 to 243 s each on 16 vCPUs (AMD EPYC, Intel Xeon)."]}